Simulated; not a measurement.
{"formula": "NiIn3Sn", "space_group": "C2/m", "property": "orbital make-up of the electronic states", "method": {"name": "r²SCAN, with Löwdin's projections of the states", "program": "our DFT code", "known_error": "In our tests on 61 crystals, our DFT code and VASP agreed within 0.05 eV on a centre and 1 point on a share nine times in ten, but another choice of orbitals often changes a share by 10 to 60% of itself, and typically moves a centre by 0.1 eV, or by 0.3 for an early metal's d and 0.7 for a metal's p."}, "notes": ["Our DFT code projects the states on free atoms' orbitals, made orthogonal by Löwdin's method, and our own script averages over energy, so counts and shares are approximate.", "A shell's centre is the mean energy of the middle 80% of its filled states, over all its element's atoms, and its marks are the means around their 10% and 90% points. Its count includes its share of the bonds, so a formally empty shell has one too.", "Energies are from the Fermi level, and states are counted down to −12 eV, or −17 for In 5s, In 5p, Sn 5s and Sn 5p. A shell may have gaps between its marks, so its centre is a mean and needn't be a level. Weight in a distant band can pull a mark far out, and the centre too.", "Densities of states are of both spins, and are converged to about 5%, except beside narrow peaks and in dips. Those at the Fermi level are averaged over about 0.1 eV, so beside a steep edge they take in its tail.", "The rest of the states lies in shells that aren't named, such as most elements' outer s, or in no orbital, as between the atoms. Most metals' empty p shells aren't projected on, so their neighbours' counts and shares take in part of that weight.", "These states are calculated without spin–orbit coupling, which would split In 5p and Sn 5p.", "The remaining notes are on the crystal's structure and ground state.", "r²SCAN puts grey tin, the reference for Sn, about 0.1 eV per atom too far below white tin, the metal (against the real difference in Mehl et al., arXiv:2010.07168). So a metal's formation energy can be about 0.1 eV too high for each Sn atom, as our fit to measured intermetallics also finds, with a wide scatter. That changes its energy above the hull only where elemental Sn is a competing phase."], "structure": {"cell": {"a": 10.578, "b": 8.224, "c": 6.61, "beta": 128.07}, "sites": [["Ni", "4i", 0.2421, 0, 0.1212], ["In", "4i", 0.4519, 0, 0.6676], ["In", "8j", 0.2436, 0.3065, 0.2122], ["Sn", "4i", 0.0588, 0, 0.2761]], "relaxed_in": "r²SCAN", "starting_structure": "a calculated one from the Alexandria database"}, "values": {"filled_shells": {"Ni 3d": {"electrons_per_atom": 8.9, "centre_eV": -1.9, "lower_mark_eV": -3.0, "upper_mark_eV": -1.0}, "In 5s": {"electrons_per_atom": 1.2, "centre_eV": -4.98, "lower_mark_eV": -8.6, "upper_mark_eV": -1.2}, "In 5p": {"electrons_per_atom": 1.9, "centre_eV": -3.54, "lower_mark_eV": -8.2, "upper_mark_eV": -0.5}, "Sn 5s": {"electrons_per_atom": 1.5, "centre_eV": -6.81, "lower_mark_eV": -9.8, "upper_mark_eV": -2.1}, "Sn 5p": {"electrons_per_atom": 2.5, "centre_eV": -3.11, "lower_mark_eV": -7.4, "upper_mark_eV": -0.5}}, "states_at_the_fermi_level_per_eV_per_atom": 0.44, "mean_states_per_eV_per_atom_in_ranges_from_the_fermi_level": {"−1.5 to 0 eV": 0.67, "−0.3 to 0 eV": 0.46, "0 to 0.3 eV": 0.44, "0 to 1.5 eV": 0.37}, "shares_at_the_fermi_level_percent": {"In 5p": 45, "Sn 5p": 20, "Ni 3d": 15, "In 5s": 13, "Sn 5s": 3, "the rest": 5}, "states_at_the_fermi_level_per_eV_per_atom_of_its_element": {"Ni 3d": 0.33, "In 5s": 0.097, "In 5p": 0.33, "Sn 5s": 0.074, "Sn 5p": 0.43}}, "ground_state": {"method": "r²SCAN", "program": "our DFT code", "energy_above_hull_meV_per_atom": 102, "magnetic_order": "none"}, "notes_on_the_results": {"notes": ["Within 1.5 eV of the Fermi level the density of states, per eV and atom and averaged over about 0.1 eV, is highest (1.20) at the lower end of that range. Within 1.5 eV of the Fermi level it is lowest (0.29) at +0.95 eV."]}, "run_times": {"this_property": ["Our DFT code, r²SCAN single point with density of states (10 atoms, 252 k-points, 1,573-point k-mesh for the density of states): 61 s on 16 vCPUs (Intel Xeon)."]}}